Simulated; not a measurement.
{"formula": "SiAsSe", "space_group": "Pnna", "property": "band gap under pressure", "method": {"name": "r²SCAN+rVV10, from cells of slightly less and more volume with the shape and atoms relaxed, at 0 K", "program": "dft", "known_error": "In our tests of r²SCAN on nine mostly stiff crystals without moments, the gap's dE/d ln V was on average 1.0 eV from the measured one and its dE/dP 7 meV per GPa, though a soft crystal's error per GPa can be many times that."}, "notes": ["Its molecules, chains or layers are only weakly bound to one another, so the modulus, and any slope per GPa, is rough.", "The remaining notes are on the crystal's structure and ground state.", "The gap in r²SCAN+rVV10 is typically 20 to 30% too narrow, by our tests."], "caution": "Some of these results are doubtful; see the notes after them.", "structure": {"cell": {"a": 4.948, "b": 9.898, "c": 12.035}, "sites": [["Si", "4c", 0.25, 0, 0.2348], ["Si", "4d", 0.702, 0.25, 0.25], ["As", "8e", 0.0729, 0.5889, 0.8642], ["Se", "8e", 0.0638, 0.6531, 0.3846]], "relaxed_in": "r²SCAN+rVV10", "starting_structure": "a guess, made by putting other elements into another crystal's structure, and relaxing or resizing it with learned potentials"}, "values": {"gap_slope_with_pressure_meV_per_GPa": null, "gap_slope_with_log_volume_eV": null, "least_direct_gap_slope_with_log_volume_eV": -0.24, "hydrostatic_bulk_modulus_GPa": 23.4}, "ground_state": {"method": "r²SCAN+rVV10", "program": "dft", "energy_above_hull_meV_per_atom": 0, "band_gap_eV": 2.29, "magnetic_order": "none"}, "notes_on_the_results": {"notes": ["With 2% less and more volume (steps of 0.02 in ln V), and the shape and atoms relaxed, the pressure changes by +0.52 and −0.42 GPa, which is a bulk modulus of 23.4 GPa. Each 1% of volume changes a by 0.08%, b by 0.15% and c by 0.77%.", "The r²SCAN+rVV10 gap changes by −11 meV when squeezed and by −7 meV when stretched. Those make no single slope, as the bottom of the conduction bands moves to another k-point when squeezed. The squeezed side alone gives a dE/d ln V of 0.57 eV and the stretched side −0.37, and neither counts as a result.", "The least direct gap changes by +5 meV when squeezed and by −5 meV when stretched, so its dE/d ln V is −0.24 eV and its dE/dP is 10.1 meV per GPa.", "A slope of under 1 eV in the volume is within the method's error, so even its sign is unsure."]}, "run_times": {"this_property": ["r²SCAN+rVV10 relaxation in a fixed cell, 6 runs (24 atoms, 72 k-points): from 15 s (1 step) to 46 s (5 steps) on 16 vCPUs (AMD EPYC), summing to 3.5 min.", "r²SCAN+rVV10 single point with band energies, 3 runs (24 atoms, 16 k-points): from 13 s (bands at 28 k-points) to 17 s (bands at 33 k-points) on 16 vCPUs (AMD EPYC), summing to 46 s.", "Together these used 68 vCPU-minutes."]}}